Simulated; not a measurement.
{"material": "amorphous Sn₀.₉Si₀.₁O₂ on InGaAs₂", "family": "amorphous insulators on silicon, germanium and other cubic channels", "design": {"channel": "InGaAs2", "host": "Sn", "guest": "Si", "share": 0.1, "nitrogen": 0}, "what": "one cell of amorphous Sn₀.₉Si₀.₁O₂", "formula": "Sn33O74Si4", "method": "Quenched from the melt with the learned potential PET-MAD, which also gave the vibrations, and relaxed with its cell in r²SCAN (our DFT code). The gap with vibrations is from one snapshot, so its difference from the gap at rest is noisy. A gap is at Γ. It passes over one filled level for every 20 anions, and up to as many empty ones that are spread over fewer than ten atoms. The optical permittivity is from r²SCAN in VASP.", "check_against_measurements": {"summary": "This method failed its check, against internal photoemission from one group on 12 channels and photoemission from seven groups on silicon. Between channels, a change in the insulator's conduction edge over the channel's valence edge was 0.68 eV off (root mean square), where 0.5 was allowed and predicting no change gives 0.70. A change of insulator was 0.69 eV off for electrons, against 0.64, and 0.87 for holes, against 0.92. Without silica, both were about twice as far off as predicting no change. Against internal photoemission, the conduction edges of insulators other than silica lay 0.5 eV too low on silicon, on average, and 0.5 eV too high on germanium. Barriers for holes were 0.7 eV too high on average, and Al₂O₃'s and HfO₂'s on silicon 0.9 to 2.3 eV too high. Nine of the alloy channels weren't compared, SiGe among them. The channel's gap, which the barrier for electrons subtracts, is unchecked, as are the density, the permittivity and the bonds.", "properties": {}}, "caveats": ["By our own rule, a cell is partly crystallised if its cations' strongest Bragg peak is over half a perfect crystal's. Glassy ones have 0.15 to 0.4 of it, and some lie between.", "The hybrid's gaps of these glasses can miss those of real films by about 2 eV either way. Silica's is 9.9 eV against a measured 8.9 (Afanas'ev and Stesmans, 2000)."], "quench_ps": 13.8, "partly_crystallised": false, "density_g_cm3": 5.21, "optical_permittivity_zz": 3.548, "gap_ev": {"r2scan": 1.789, "hse06": 2.816, "dielectric_dependent_pbe0": 3.851, "dielectric_dependent_pbe0_with_vibrations": 3.619}, "cations": {"Si": {"anions_around": 4.0, "median_bond_angstrom": 1.629}, "Sn": {"anions_around": 5.485, "median_bond_angstrom": 2.054}}, "largest_force_left_ev_angstrom": 0.036, "structure_from_learned_potential": {"lattice_angstrom": [[11.863, 0.0, 0.0], [0.0, 11.863, 0.0], [0.0, 0.0, 11.863]], "sites_fractional": [["O", 0.3426, 0.5074, 0.1619], ["Si", 0.5703, 0.5293, 0.925], ["O", 0.1276, 0.4772, 0.5221], ["O", 0.171, 0.3488, 0.7881], ["Sn", 0.0766, 0.3849, 0.6594], ["O", 0.7476, 0.9844, 0.8765], ["Sn", 0.5285, 0.9112, 0.4969], ["O", 0.9454, 0.4089, 0.236], ["O", 0.6036, 0.0407, 0.1594], ["Sn", 0.6847, 0.0772, 0.3127], ["O", 0.1178, 0.0681, 0.2054], ["O", 0.3864, 0.1999, 0.1129], ["O", 0.0437, 0.6221, 0.3811], ["Sn", 0.6315, 0.9795, 0.9979], ["O", 0.8104, 0.1289, 0.6488], ["O", 0.3372, 0.7264, 0.9986], ["O", 0.709, 0.696, 0.2505], ["Sn", 0.1585, 0.9646, 0.0793], ["Si", 0.3046, 0.4803, 0.2942], ["O", 0.8107, 0.8845, 0.559], ["O", 0.5778, 0.5998, 0.81], ["Si", 0.4321, 0.678, 0.3628], ["Sn", 0.0957, 0.77, 0.3086], ["O", 0.2309, 0.8564, 0.3562], ["Sn", 0.6582, 0.2021, 0.6011], ["O", 0.6419, 0.9313, 0.379], ["O", 0.957, 0.217, 0.3518], ["O", 0.4596, 0.7161, 0.2343], ["Sn", 0.7572, 0.6753, 0.0911], ["Sn", 0.818, 0.3705, 0.8115], ["O", 0.9762, 0.0444, 0.4886], ["O", 0.7304, 0.8583, 0.0898], ["O", 0.4723, 0.0107, 0.9115], ["O", 0.541, 0.1582, 0.7319], ["O", 0.5493, 0.076, 0.543], ["Sn", 0.4001, 0.1049, 0.6491], ["O", 0.8397, 0.0366, 0.245], ["Sn", 0.5582, 0.2135, 0.1496], ["O", 0.0592, 0.7205, 0.8609], ["Sn", 0.5837, 0.7636, 0.7839], ["O", 0.9933, 0.9222, 0.0368], ["Sn", 0.8759, 0.8945, 0.1601], ["Sn", 0.9246, 0.2105, 0.5322], ["O", 0.181, 0.428, 0.2865], ["O", 0.2339, 0.6993, 0.5963], ["O", 0.5265, 0.3724, 0.1196], ["O", 0.7939, 0.5121, 0.0943], ["Sn", 0.0445, 0.4481, 0.3734], ["Sn", 0.8152, 0.3263, 0.3207], ["O", 0.6979, 0.4389, 0.3412], ["O", 0.3395, 0.2065, 0.5338], ["O", 0.8587, 0.7154, 0.9552], ["O", 0.3761, 0.955, 0.5677], ["Sn", 0.2499, 0.8466, 0.5235], ["O", 0.4175, 0.2717, 0.9021], ["O", 0.6769, 0.3273, 0.722], ["O", 0.9785, 0.8905, 0.2992], ["O", 0.1427, 0.7952, 0.1417], ["O", 0.7536, 0.7355, 0.7332], ["O", 0.9643, 0.3403, 0.9654], ["O", 0.3271, 0.9682, 0.0616], ["O", 0.6069, 0.1614, 0.9916], ["O", 0.3154, 0.6018, 0.3593], ["Sn", 0.1338, 0.0142, 0.7889], ["O", 0.6415, 0.4132, 0.9158], ["O", 0.0198, 0.545, 0.6956], ["Sn", 0.9997, 0.0597, 0.3195], ["Sn", 0.4523, 0.2685, 0.4304], ["Sn", 0.9753, 0.9035, 0.5891], ["O", 0.7585, 0.1936, 0.4479], ["O", 0.9072, 0.3888, 0.4581], ["O", 0.5988, 0.6146, 0.035], ["O", 0.7838, 0.2216, 0.8795], ["O", 0.7217, 0.2254, 0.2219], ["O", 0.2938, 0.0884, 0.7794], ["Sn", 0.1141, 0.2734, 0.9236], ["Sn", 0.3741, 0.8643, 0.9184], ["Sn", 0.8596, 0.0865, 0.8105], ["Sn", 0.0801, 0.6429, 0.5673], ["O", 0.0253, 0.1466, 0.8318], ["O", 0.4365, 0.5101, 0.9608], ["O", 0.2103, 0.3549, 0.0313], ["O", 0.4259, 0.818, 0.7646], ["O", 0.8504, 0.5206, 0.8595], ["O", 0.5688, 0.3217, 0.5289], ["O", 0.5682, 0.8262, 0.9416], ["O", 0.1471, 0.9434, 0.633], ["O", 0.197, 0.9065, 0.9025], ["O", 0.965, 0.963, 0.7505], ["Sn", 0.9161, 0.6614, 0.7962], ["Sn", 0.5875, 0.2608, 0.8594], ["Si", 0.7485, 0.7704, 0.5964], ["Sn", 0.0285, 0.73, 0.0225], ["O", 0.7588, 0.6639, 0.5126], ["O", 0.5298, 0.6019, 0.4167], ["O", 0.1842, 0.1209, 0.973], ["O", 0.9539, 0.738, 0.6467], ["O", 0.6101, 0.8103, 0.6096], ["O", 0.0677, 0.8048, 0.4843], ["Sn", 0.3735, 0.3691, 0.0474], ["Sn", 0.4323, 0.6365, 0.0928], ["O", 0.9166, 0.3266, 0.6839], ["O", 0.0828, 0.2456, 0.5647], ["Sn", 0.3559, 0.1187, 0.9674], ["O", 0.3904, 0.3875, 0.3404], ["Sn", 0.6888, 0.5964, 0.3768], ["Sn", 0.9484, 0.4659, 0.0742], ["O", 0.4206, 0.7881, 0.446], ["O", 0.9187, 0.7298, 0.1623], ["O", 0.5288, 0.1691, 0.3188], ["O", 0.0693, 0.5734, 0.069]]}, "structure_after_r2scan": {"lattice_angstrom": [[11.697, -0.066, 0.154], [-0.066, 12.008, -0.002], [0.154, -0.002, 11.833]], "sites_fractional": [["O", 0.3429, 0.5056, 0.1653], ["Si", 0.5684, 0.5285, 0.9215], ["O", 0.1304, 0.4832, 0.5197], ["O", 0.1827, 0.3424, 0.7802], ["Sn", 0.086, 0.3878, 0.6579], ["O", 0.7454, 0.9884, 0.8771], ["Sn", 0.531, 0.9087, 0.4957], ["O", 0.9476, 0.4072, 0.2375], ["O", 0.6019, 0.0435, 0.1593], ["Sn", 0.6816, 0.0809, 0.3123], ["O", 0.118, 0.0664, 0.2097], ["O", 0.3831, 0.2001, 0.1174], ["O", 0.0398, 0.6219, 0.3791], ["Sn", 0.629, 0.9773, 0.0005], ["O", 0.8148, 0.1304, 0.649], ["O", 0.3328, 0.726, 0.0013], ["O", 0.71, 0.6886, 0.2513], ["Sn", 0.1547, 0.968, 0.0805], ["Si", 0.3059, 0.4811, 0.2991], ["O", 0.8115, 0.8809, 0.5549], ["O", 0.5685, 0.6008, 0.808], ["Si", 0.4326, 0.6785, 0.36], ["Sn", 0.0907, 0.7709, 0.3069], ["O", 0.2299, 0.8559, 0.3497], ["Sn", 0.6596, 0.2005, 0.6025], ["O", 0.6418, 0.9333, 0.373], ["O", 0.9574, 0.2149, 0.3528], ["O", 0.4621, 0.7128, 0.23], ["Sn", 0.758, 0.67, 0.0907], ["Sn", 0.8242, 0.371, 0.8151], ["O", 0.9813, 0.0456, 0.4924], ["O", 0.7265, 0.8561, 0.0903], ["O", 0.4734, 0.0106, 0.9119], ["O", 0.5373, 0.1598, 0.7333], ["O", 0.5566, 0.069, 0.548], ["Sn", 0.4011, 0.0999, 0.6484], ["O", 0.8384, 0.0377, 0.2446], ["Sn", 0.5578, 0.2151, 0.15], ["O", 0.062, 0.7204, 0.8589], ["Sn", 0.5797, 0.7622, 0.7849], ["O", 0.9891, 0.9245, 0.0391], ["Sn", 0.87, 0.8925, 0.1643], ["Sn", 0.9322, 0.2121, 0.5334], ["O", 0.1825, 0.424, 0.2904], ["O", 0.2367, 0.7019, 0.5917], ["O", 0.5249, 0.3713, 0.1221], ["O", 0.8033, 0.5105, 0.084], ["Sn", 0.0434, 0.451, 0.3758], ["Sn", 0.8147, 0.3223, 0.3256], ["O", 0.6997, 0.4373, 0.3441], ["O", 0.3392, 0.2003, 0.5358], ["O", 0.8596, 0.7114, 0.9543], ["O", 0.3759, 0.9533, 0.5648], ["Sn", 0.251, 0.8463, 0.5161], ["O", 0.4133, 0.2719, 0.9048], ["O", 0.6841, 0.3208, 0.7234], ["O", 0.9717, 0.8894, 0.3033], ["O", 0.1409, 0.8004, 0.1406], ["O", 0.7492, 0.7419, 0.7336], ["O", 0.9714, 0.3585, 0.9501], ["O", 0.3254, 0.9687, 0.0644], ["O", 0.6026, 0.1633, 0.9908], ["O", 0.3132, 0.6033, 0.3598], ["Sn", 0.1335, 0.0081, 0.7878], ["O", 0.637, 0.4131, 0.9129], ["O", 0.03, 0.5449, 0.702], ["Sn", 0.9955, 0.0577, 0.3223], ["Sn", 0.4512, 0.272, 0.4336], ["Sn", 0.975, 0.9025, 0.5898], ["O", 0.7567, 0.1918, 0.4478], ["O", 0.9058, 0.3866, 0.4614], ["O", 0.5998, 0.6125, 0.0312], ["O", 0.7912, 0.2238, 0.8857], ["O", 0.723, 0.2271, 0.2211], ["O", 0.2918, 0.0847, 0.7792], ["Sn", 0.1189, 0.2725, 0.9175], ["Sn", 0.3729, 0.8646, 0.9229], ["Sn", 0.8606, 0.0901, 0.811], ["Sn", 0.0819, 0.6437, 0.5685], ["O", 0.03, 0.1436, 0.8325], ["O", 0.433, 0.508, 0.963], ["O", 0.2042, 0.3584, 0.0304], ["O", 0.4235, 0.8203, 0.7662], ["O", 0.8181, 0.5291, 0.8255], ["O", 0.5686, 0.3184, 0.5335], ["O", 0.5624, 0.8255, 0.9445], ["O", 0.1476, 0.9399, 0.6312], ["O", 0.1937, 0.9072, 0.9057], ["O", 0.9623, 0.9628, 0.7512], ["Sn", 0.9169, 0.6591, 0.7969], ["Sn", 0.5858, 0.2617, 0.8594], ["Si", 0.7464, 0.7688, 0.5955], ["Sn", 0.031, 0.734, 0.0209], ["O", 0.7602, 0.662, 0.5132], ["O", 0.5277, 0.6039, 0.4179], ["O", 0.1847, 0.1251, 0.9795], ["O", 0.9533, 0.7358, 0.648], ["O", 0.6066, 0.8068, 0.6053], ["O", 0.0665, 0.8029, 0.4832], ["Sn", 0.3704, 0.3676, 0.0517], ["Sn", 0.4294, 0.6348, 0.0898], ["O", 0.9275, 0.3237, 0.6886], ["O", 0.0919, 0.2554, 0.5542], ["Sn", 0.358, 0.1185, 0.972], ["O", 0.3935, 0.3941, 0.3493], ["Sn", 0.6894, 0.5925, 0.3803], ["Sn", 0.9613, 0.4662, 0.0789], ["O", 0.4208, 0.7901, 0.4392], ["O", 0.9175, 0.7309, 0.1614], ["O", 0.5254, 0.1714, 0.3207], ["O", 0.0761, 0.5812, 0.0713]]}, "run_times": ["r²SCAN and HSE06 on the channel's crystal in our DFT code (8 atoms): 279 s on 16 vCPUs (AMD EPYC).", "melt, quench and vibrations of the glass with PET-MAD, 6 runs (111 atoms): 1,186 to 2,713 s each on 4 vCPUs (AMD EPYC, Intel Xeon).", "r²SCAN relaxation of the glass in our DFT code, 6 runs (111 atoms): 157 to 743 s each on 16 vCPUs (AMD EPYC, Intel Xeon).", "levels of the glass in our DFT code, once with HSE06 and twice with dielectric-dependent PBE0, 6 runs (111 atoms): 330 to 728 s each on 16 vCPUs (AMD EPYC, Intel Xeon).", "melt and quench of the insulator on the channel with PET-MAD, 10 runs (250 atoms): 795 to 1,594 s each on 16 vCPUs (AMD EPYC, Intel Xeon).", "r²SCAN relaxation of the stack in our DFT code, 10 runs (250 atoms): 312 to 698 s each on 16 vCPUs (AMD EPYC, Intel Xeon)."]}